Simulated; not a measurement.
{"formula": "Ca4PtZn", "space_group": "C2/c", "property": "plasma frequency and Fermi velocity", "method": {"name": "r²SCAN", "program": "The DFT code and BoltzTraP2 26.3.1", "known_error": "In our tests on 28 metals, its plasma frequencies missed the measured ones by 13% in the median and were mostly too high, most of all in the magnets Fe and FeSn, at 1.7 and 2.6 times the measured."}, "notes": ["BoltzTraP2 interpolated the bands from 10056 irreducible k-points. The sums over the Fermi surface are at 300 K, without spin–orbit coupling. The plasma frequency is Drude's, unscreened. All electrons are taken to have one mean free path λ, which isn't calculated. Correlations that make electrons heavier are left out."], "values": {"plasma_frequency_eV": 2.86, "rms_fermi_velocity_1e5_m_per_s": 3.79, "resistivity_times_mean_free_path_1e-16_ohm_m2": 24.9, "lowest_plasma_frequency_eV": 2.51, "highest_plasma_frequency_eV": 3.19, "resistivity_times_mean_free_path_along_best_axis_1e-16_ohm_m2": 20.8, "resistivity_times_mean_free_path_along_worst_axis_1e-16_ohm_m2": 31.1}, "structure": {"cell": {"a": 9.375, "b": 13.599, "c": 6.658, "beta": 122.35}, "sites": [["Ca", "8f", 0.118, 0.1729, 0.0874], ["Ca", "8f", 0.2077, 0.4382, 0.2807], ["Pt", "4e", 0, 0.0022, 0.25], ["Zn", "4e", 0, 0.6361, 0.25]], "relaxed_in": "r²SCAN", "starting_structure": "a calculated one from the Alexandria database"}, "ground_state": {"method": "r²SCAN", "program": "dft", "energy_above_hull_meV_per_atom": 56, "magnetic_order": "none"}, "notes_on_the_results": {"notes": ["The plasma frequency is 3.19 eV at 21° from the normal to the ab plane, 2.85 at 3° from [10−1] and 2.51 along b, with a root mean square of 2.86. On their own k-mesh, these sums have 0.65 states per eV and atom at the Fermi level.", "The resistivity times λ is 20.8 × 10⁻¹⁶ Ω m² at 17° from the normal to the ab plane, 24.7 at 17° from a and 31.1 along b, with a harmonic mean of 24.9."]}, "run_times": {"this_property": ["r²SCAN single point with band energies, 19 runs (12 atoms, 120 k-points): from 14 s (bands at 72 k-points) to 76 s (bands at 1,437 k-points) on 16 vCPUs (AMD EPYC), summing to 13 min.", "BoltzTraP2, band interpolation and Boltzmann transport, 4 runs (12 atoms, 7 bands): from 2 s (72 irreducible k-points) to 7 s (1,268 irreducible k-points) on 4 vCPUs (Intel Xeon), summing to 15 s.", "BoltzTraP2, band interpolation and Boltzmann transport, 2 runs (12 atoms, 7 bands): 28 s (3,568 irreducible k-points) and 4.3 min (10,056 irreducible k-points) on 32 vCPUs (AMD EPYC).", "Together these used 6.1 vCPU-hours."]}}